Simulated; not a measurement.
{"material": "amorphous SiO₂/largely crystalline HfO₂ with an oxide layer of 50% Be and 50% Mg", "family": "dipole layers between amorphous silica and largely crystalline hafnia", "design": {"dopant": "Mg", "codopant": "Be", "share": 50}, "added_cations_1e14_per_cm2": {"Be": 3.63, "Mg": 3.63}, "method": "Learned potentials made this structure. NEP89 quenched the two films, and PET-MAD relaxed them, and then, with every mass set to 25 u, melted the middle of the stack at 5000 K, held it at 3200 K for 4.5 ps, cooled it to 1400 K in 9 ps and then to 100 K, and relaxed it. r²SCAN at 500 eV (PAW, Γ point, dipole correction) then relaxed it for up to 12 steps, towards 0.12 eV/Å. Atoms tagged 0 stayed where the potentials put them, and those tagged 2 moved as one body. The undoped stacks' and crystalline oxides' values were calculated beforehand in the DFT code, with the same PAW files. A threshold shift is the vacuum step of a blank, which is the same stack with a layer of HfO₂, less this stack's.", "check_against_measurements": "This method missed its check: for six elements, differences between mean shifts were 0.32 V off, where 0.25 was allowed and predicting no change gives 0.44. That supports a large change's direction, and not its size. The other quantities are unchecked. No measured shift was compared for Be.", "limits": "There is no silicon channel, gate metal or fixed charge, and the layer was put at the interface by hand. The potentials have no explicit long-range electrostatics. PET-MAD's energies favour large dipoles more than r²SCAN's do, so it probably exaggerates differences between layers. The slab's free faces can set its gap. The melt's height is fixed by an assumed volume for each oxide, which the added thickness mostly repeats.", "note": "This is one small glass. Its step scatters from glass to glass by 0.6 to 1.2 V, depending on the layer, so only the mean of many is a prediction. A state's shares are as the DFT code divides it among the atoms, and another division would give other shares.", "zero_of_the_shifts": "The blank only adds HfO₂ to HfO₂, which should shift nothing, yet its vacuum step lies 0.26 ± 0.05 V from that of the stack with no layer, for an unknown cause. So the zero of these shifts is unsure by about that much, and those from the blank were mostly more negative than the measured ones. This layer's mean shift is negative from the blank and positive from the stack with no layer, so the calculation doesn't show which way it moves a threshold.", "threshold_shift_of_all_cells_V": {"mean": -0.134, "standard_error": 0.073, "cells": 125, "mean_from_the_stack_with_no_layer": 0.137}, "r2SCAN": {"vacuum_step_hafnia_less_silica_eV": -0.503, "slab_gap_eV": 4.182, "highest_filled_state_shares": {"O": 0.96, "Si": 0.0, "Hf": 0.04, "Mg": 0.0, "Be": 0.0}, "lowest_empty_state_shares": {"O": 0.52, "Si": 0.07, "Hf": 0.36, "Mg": 0.03, "Be": 0.01}, "threshold_shift_V": -0.787, "largest_force_left_eV_per_angstrom": 0.105, "dopants": {"Be": {"effective_coordination_number": 3.11, "oxygen_bond_angstrom": 1.591, "share_of_its_oxygens_on_Si": 0.62, "share_of_its_oxygens_on_Hf": 0.46}, "Mg": {"effective_coordination_number": 4.01, "oxygen_bond_angstrom": 2.002, "share_of_its_oxygens_on_Si": 0.47, "share_of_its_oxygens_on_Hf": 0.53}}, "Si_O_Si_bridges": 42, "oxygens_on_one_Si": 12, "O_O_bonds": 0}, "structure_from_the_learned_potentials": {"cell_angstrom": [10.5, 10.5, 28.0], "elements": "O O O Si O Si Si Si Si O O O Si O O Si O O Si O Si O O Si O Si O Si O Si O O O O O Si O O Si O Si O O O O O O Si O O O O O O O Si O Si Si Si Si O Si O O O O O Si O O O O Hf O Hf Hf O O O O O O O O O Hf Hf O O O Hf O Hf O O O O Hf O Hf O O O Hf O Hf Hf O O O O Hf Hf Hf O Hf Hf O Hf O O O Hf Hf Hf O O O Hf O Hf O O O O O O O O Hf O O O O Mg Mg Be Mg O O O O Be O Be O Be O Mg", "tags": "1010011110010111110000110000100011111101010100100001000111101011010101002212212212222111212111222221221121112122122111121111221212211121211112221111111111111111", "positions_angstrom": [[2.807, 5.696, 10.349], [8.64, 5.703, 7.652], [2.19, 9.961, 9.592], [5.654, 4.928, 6.842], [6.681, 10.021, 8.951], [5.951, 0.931, 9.292], [0.018, 5.293, 13.404], [2.61, 6.494, 11.838], [1.668, 4.913, 9.364], [6.353, 4.644, 8.288], [8.553, 8.902, 7.534], [0.042, 3.951, 14.286], [1.719, 0.686, 8.633], [4.919, 2.501, 12.001], [6.919, 9.051, 11.735], [9.777, 9.675, 11.561], [4.448, 1.073, 9.881], [0.016, 2.242, 12.079], [2.967, 1.622, 6.064], [2.766, 3.223, 5.753], [8.082, 9.222, 9.031], [2.188, 3.916, 8.121], [7.753, 7.762, 9.68], [1.011, 2.62, 10.887], [8.873, 7.211, 5.505], [7.969, 4.474, 8.499], [9.904, 9.843, 5.493], [2.728, 4.519, 6.706], [9.427, 4.991, 12.254], [0.227, 0.651, 6.034], [0.451, 7.987, 6.874], [4.494, 1.259, 5.57], [8.809, 0.251, 12.334], [9.309, 9.776, 9.997], [8.187, 4.382, 10.075], [2.281, 9.643, 11.184], [0.958, 1.732, 9.584], [7.185, 6.218, 11.743], [8.563, 2.838, 6.111], [2.485, 2.34, 11.484], [8.208, 5.837, 6.081], [6.912, 1.154, 10.652], [2.876, 1.287, 7.658], [7.397, 3.509, 12.544], [8.455, 3.114, 7.724], [5.592, 3.574, 5.977], [1.4, 5.842, 12.706], [9.53, 8.482, 6.32], [0.432, 0.506, 7.649], [6.58, 5.996, 6.034], [1.726, 0.815, 5.372], [0.849, 10.309, 11.81], [4.114, 5.325, 6.968], [0.811, 6.047, 8.66], [7.326, 1.817, 5.695], [6.715, 7.599, 10.929], [5.237, 7.496, 10.415], [3.899, 1.521, 11.366], [4.621, 6.969, 14.077], [1.43, 6.865, 7.408], [7.191, 0.143, 11.949], [1.761, 5.754, 6.257], [7.942, 4.769, 11.641], [0.773, 4.129, 10.417], [8.563, 4.352, 5.425], [3.975, 6.441, 12.658], [5.712, 1.647, 7.809], [2.287, 8.052, 11.43], [5.797, 2.002, 6.238], [6.202, 7.376, 14.027], [2.737, 7.598, 8.039], [9.898, 2.016, 5.73], [8.157, 3.256, 20.815], [9.63, 10.256, 22.2], [9.074, 3.071, 17.923], [9.632, 3.256, 22.2], [1.793, 8.505, 21.096], [9.812, 8.324, 18.256], [0.426, 5.004, 22.567], [2.906, 6.755, 20.812], [6.474, 0.769, 13.223], [5.627, 6.757, 20.618], [8.485, 1.507, 22.628], [3.234, 5.006, 22.626], [8.155, 6.759, 20.816], [3.824, 8.281, 14.544], [5.537, 3.006, 18.577], [2.848, 1.68, 17.033], [0.426, 8.506, 22.57], [8.691, 8.909, 15.29], [5.626, 10.256, 20.619], [5.419, 10.176, 18.443], [4.145, 3.381, 16.996], [0.83, 6.808, 18.343], [0.38, 3.255, 20.612], [5.674, 1.505, 22.575], [2.908, 3.256, 20.811], [8.486, 8.508, 22.628], [4.38, 3.254, 22.202], [4.185, 1.376, 18.552], [7.044, 1.507, 21.104], [3.233, 1.506, 22.625], [6.87, 8.797, 18.916], [1.373, 10.404, 16.763], [7.045, 5.007, 21.102], [9.855, 8.296, 12.333], [8.089, 8.894, 17.354], [0.434, 10.09, 18.578], [0.377, 10.254, 20.613], [6.771, 4.791, 18.893], [0.378, 6.756, 20.613], [8.487, 5.008, 22.627], [7.926, 6.978, 14.847], [7.042, 8.507, 21.105], [1.795, 5.004, 21.096], [1.388, 1.547, 18.85], [2.752, 8.895, 16.066], [5.47, 4.089, 15.569], [7.408, 5.028, 15.367], [4.377, 10.255, 22.203], [1.69, 8.611, 19.031], [4.071, 9.088, 17.555], [1.677, 5.001, 18.962], [8.061, 4.82, 17.395], [1.794, 1.506, 21.096], [9.631, 6.756, 22.199], [0.859, 8.988, 14.55], [5.675, 5.005, 22.572], [9.192, 1.762, 15.207], [4.378, 6.754, 22.202], [5.63, 3.255, 20.618], [10.236, 10.449, 15.396], [1.804, 7.292, 16.732], [1.18, 2.852, 16.558], [3.233, 8.506, 22.624], [6.613, 10.445, 16.723], [0.426, 1.507, 22.567], [6.779, 1.474, 18.951], [7.766, 6.967, 16.837], [9.339, 0.13, 17.357], [0.431, 3.47, 18.381], [2.905, 10.256, 20.812], [8.154, 10.257, 20.816], [5.674, 8.506, 22.577], [6.734, 3.163, 16.924], [4.007, 6.986, 9.182], [8.023, 1.615, 17.052], [6.078, 2.452, 12.962], [9.041, 2.685, 13.403], [3.427, 0.011, 11.932], [5.532, 2.588, 14.454], [4.486, 5.71, 15.068], [9.963, 5.395, 17.758], [0.375, 2.642, 15.153], [0.934, 1.295, 14.328], [0.849, 1.157, 12.846], [9.927, 6.587, 14.248], [0.003, 8.03, 13.723], [3.7, 0.534, 15.72], [5.54, 0.607, 14.99]]}, "structure_after_r2SCAN": {"cell_angstrom": [10.5, 10.5, 28.0], "elements": "O O O Si O Si Si Si Si O O O Si O O Si O O Si O Si O O Si O Si O Si O Si O O O O O Si O O Si O Si O O O O O O Si O O O O O O O Si O Si Si Si Si O Si O O O O O Si O O O O Hf O Hf Hf O O O O O O O O O Hf Hf O O O Hf O Hf O O O O Hf O Hf O O O Hf O Hf Hf O O O O Hf Hf Hf O Hf Hf O Hf O O O Hf Hf Hf O O O Hf O Hf O O O O O O O O Hf O O O O Mg Mg Be Mg O O O O Be O Be O Be O Mg", "tags": "1010011110010111110000110000100011111101010100100001000111101011010101002212212212222111212111222221221121112122122111121111221212211121211112221111111111111111", "positions_angstrom": [[2.807, 5.739, 10.356], [8.64, 5.703, 7.652], [2.178, 9.977, 9.6], [5.654, 4.928, 6.842], [6.681, 10.021, 8.951], [5.939, 0.928, 9.285], [-0.036, 5.452, 13.39], [2.581, 6.563, 11.832], [1.685, 4.93, 9.363], [6.353, 4.644, 8.288], [8.553, 8.902, 7.534], [-0.005, 4.103, 14.247], [1.719, 0.686, 8.633], [4.876, 2.575, 11.939], [6.892, 9.141, 11.724], [9.759, 9.758, 11.545], [4.435, 1.069, 9.88], [-0.046, 2.308, 12.038], [2.967, 1.622, 6.064], [2.766, 3.223, 5.753], [8.082, 9.222, 9.031], [2.188, 3.916, 8.121], [7.757, 7.78, 9.709], [0.986, 2.643, 10.87], [8.873, 7.211, 5.505], [7.969, 4.474, 8.499], [9.904, 9.843, 5.493], [2.728, 4.519, 6.706], [9.384, 5.124, 12.236], [0.227, 0.651, 6.034], [0.451, 7.987, 6.874], [4.494, 1.259, 5.57], [8.786, 0.322, 12.319], [9.3, 9.818, 9.978], [8.19, 4.443, 10.072], [2.252, 9.692, 11.198], [0.972, 1.772, 9.554], [7.124, 6.295, 11.751], [8.563, 2.838, 6.111], [2.43, 2.299, 11.524], [8.208, 5.837, 6.081], [6.903, 1.209, 10.62], [2.876, 1.287, 7.658], [7.357, 3.603, 12.5], [8.455, 3.114, 7.724], [5.592, 3.574, 5.977], [1.363, 5.93, 12.687], [9.53, 8.482, 6.32], [0.432, 0.506, 7.649], [6.58, 5.996, 6.034], [1.726, 0.815, 5.372], [0.83, 10.39, 11.803], [4.114, 5.325, 6.968], [0.811, 6.047, 8.66], [7.326, 1.817, 5.695], [6.688, 7.684, 10.938], [5.22, 7.592, 10.403], [3.881, 1.533, 11.36], [4.553, 7.171, 14.067], [1.43, 6.865, 7.408], [7.17, 0.232, 11.943], [1.761, 5.754, 6.257], [7.908, 4.868, 11.622], [0.794, 4.161, 10.424], [8.563, 4.352, 5.425], [3.94, 6.559, 12.66], [5.712, 1.647, 7.809], [2.234, 8.104, 11.412], [5.797, 2.002, 6.238], [6.128, 7.591, 13.98], [2.737, 7.598, 8.039], [9.898, 2.016, 5.73], [8.044, 3.56, 20.767], [9.518, 10.559, 22.152], [8.996, 3.333, 17.872], [9.52, 3.559, 22.152], [1.681, 8.809, 21.049], [9.71, 8.585, 18.215], [0.314, 5.307, 22.52], [2.794, 7.059, 20.764], [6.446, 0.894, 13.197], [5.515, 7.061, 20.57], [8.373, 1.81, 22.58], [3.122, 5.309, 22.578], [8.042, 7.062, 20.768], [3.732, 8.479, 14.498], [5.44, 3.289, 18.53], [2.771, 1.926, 16.986], [0.313, 8.81, 22.523], [8.61, 9.118, 15.24], [5.514, 10.559, 20.571], [5.329, 10.456, 18.4], [4.07, 3.606, 16.907], [0.732, 7.083, 18.306], [0.267, 3.558, 20.564], [5.562, 1.809, 22.527], [2.796, 3.559, 20.764], [8.373, 8.811, 22.581], [4.268, 3.558, 22.154], [4.094, 1.645, 18.508], [6.931, 1.81, 21.056], [3.12, 1.81, 22.577], [6.778, 9.08, 18.874], [1.283, 10.641, 16.723], [6.933, 5.31, 21.054], [9.816, 8.381, 12.322], [7.991, 9.122, 17.315], [0.332, 10.37, 18.538], [0.265, 10.558, 20.565], [6.685, 5.061, 18.838], [0.265, 7.06, 20.565], [8.374, 5.312, 22.58], [7.855, 7.19, 14.792], [6.929, 8.811, 21.057], [1.683, 5.308, 21.049], [1.294, 1.826, 18.806], [2.664, 9.132, 16.024], [5.414, 4.289, 15.495], [7.355, 5.248, 15.29], [4.265, 10.559, 22.155], [1.579, 8.9, 18.984], [3.983, 9.363, 17.504], [1.578, 5.287, 18.919], [7.973, 5.08, 17.344], [1.682, 1.81, 21.048], [9.518, 7.06, 22.152], [0.776, 9.191, 14.517], [5.562, 5.309, 22.524], [9.128, 1.968, 15.18], [4.266, 7.058, 22.154], [5.517, 3.558, 20.57], [10.141, 10.657, 15.366], [1.725, 7.538, 16.697], [1.106, 3.098, 16.516], [3.12, 8.809, 22.576], [6.522, 10.705, 16.685], [0.313, 1.81, 22.52], [6.681, 1.769, 18.899], [7.667, 7.2, 16.777], [9.235, 0.365, 17.311], [0.346, 3.75, 18.332], [2.793, 10.56, 20.765], [8.042, 10.56, 20.768], [5.561, 8.809, 22.53], [6.65, 3.431, 16.882], [4.003, 7.018, 9.195], [7.938, 1.871, 17.025], [6.041, 2.566, 12.909], [9.018, 2.848, 13.376], [3.43, 0.022, 11.935], [5.498, 2.781, 14.385], [4.437, 5.945, 15.094], [9.868, 5.661, 17.717], [0.326, 2.831, 15.132], [0.88, 1.474, 14.309], [0.846, 1.284, 12.831], [9.883, 6.741, 14.242], [-0.054, 8.186, 13.729], [3.614, 0.793, 15.657], [5.471, 0.821, 14.967]]}, "run_times": ["melt and quench of 2 cells with the learned potential PET-MAD, 64 runs (160 atoms): 2,148 to 7,943 s each on 4 vCPUs (AMD EPYC, Intel Xeon).", "r²SCAN relaxation, 126 runs (160 atoms): 101 to 791 s each on 16 vCPUs (AMD EPYC, Intel Xeon).", "HSE06 single point, 4 runs (160 atoms): 426 to 880 s each on 16 vCPUs (AMD EPYC, Intel Xeon)."]}